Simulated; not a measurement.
{"property": "core-level binding energies and their shifts (XPS)", "surface": "amorphous SiO₂ with 4.1 OH per nm²", "species": "What this step leaves on the surface.", "step": "Later ligand exchange, on amorphous SiO₂ with 4.1 OH per nm²: first GaEt₃ binds at O–H and loses Et as C₂H₆; then the grafted group loses Et as C₂H₆ to another O–H; and in this step the grafted group loses Et as C₂H₆ to another O–H", "equation": "O–H* + (O)₂GaEt* → (O)₃Ga* + C₂H₆", "notation": "A star marks what is bound to the surface. The atoms before a grafted atom count the surface's hydrogens that its ligands have taken, and it may be bonded to more. Et is ethyl.", "molecules": ["GaEt₃, triethylgallium (TEGa)", "C₂H₆, ethane"], "series": ["Core levels after a step on several surfaces: first GaEt₃ binds at X–H and loses Et as C₂H₆; then the grafted group loses Et as C₂H₆ to another X–H; and in this step the grafted group loses Et as C₂H₆ to another X–H, changing the surface", "Core levels after a step on amorphous SiO₂ with 4.1 OH per nm²: first MEt₃ binds at O–H and loses Et as C₂H₆; then the grafted group loses Et as C₂H₆ to another O–H; and in this step the grafted group loses Et as C₂H₆ to another O–H, changing the central atom M", "Core levels after a step on amorphous SiO₂ with 4.1 OH per nm²: first GaL₃ binds at O–H and loses L as HL; then the grafted group loses L as HL to another O–H; and in this step the grafted group loses L as HL to another O–H, changing the ligand L", "Core levels after a step on amorphous SiO₂ with 4.1 OH per nm²: GaEt₃ loses one Et after another, the first as it arrives from the gas, changing the number of ligands already lost"], "slab": "The slab was cut from a glass that the learned potential PET-MAD-S 1.6 quenched from the melt, and that r²SCAN+rVV10 relaxed to zero stress. Its lower part is held, and the cut bonds there are capped with H or OH. That potential chose which silanols to condense, and annealed the top, and r²SCAN+rVV10 then chose among several forms. Here its cell has 60 O, 29 Si, 9 H and Ga in all, on 1.45 nm², which makes 0.69 of the added species per nm². This is one patch of 1.5 nm² of one glass, whose sites differ from each other and from other patches'. It has strained small rings, and hollows about 5 Å deep. The clean face is metastable, as a rearranged form of a slab of 101 atoms lies about 1.6 eV lower in r²SCAN+rVV10.", "definition": "A binding energy is the energy that takes one electron out of that atom's core shell, with the other electrons relaxed and the nuclei held, as in the main line of an X-ray photoelectron spectrum (XPS). It counts from the clean face's vacuum level, with the substrate's own lines held where they are on the clean face, as spectra are aligned in practice. A measured spectrum counts from the sample's Fermi level, and so lies several eV lower, so it's the distances between the lines here, the substrate's included, that compare with one. A shift is this line less the other, so that a positive one is a higher binding energy. Its initial-state part is the change in the depth of the shell's Kohn–Sham level without a hole, and its final-state part is the rest, which is negative where the hole is better screened. Satellites, multiplets and vibrations are left out.", "method": "Plane-wave PAW DFT in VASP 6.6.1, in r²SCAN, HSE06 and PBEsol, all on that one structure, with a cutoff of 450 eV, real-space projectors, Gaussian smearing of 0.05 eV, the Γ point, and the Coulomb kernel cut off across the vacuum. The PAW files are O, Si_GW, H and Ga_d. Each energy is the difference of two self-consistent total energies, with and without the hole (ΔSCF). The hole is spherical and has no spin, and the rest of the core is frozen. The runs have no spin. The electron leaves the slab. Our own classical correction turns the thin slab, with a hole in every cell, into a thick solid with one hole. It treats the hole as a charge in a layered dielectric (after Komsa and Pasquarello, Phys. Rev. Lett. 110, 095505, 2013), whose permittivity is the slab's own answer to a field in r²SCAN. With a hole the bands' fillings are held, with few or no empty bands, so VASP's warnings of too few bands and of their order are expected. The energy is minimised until a step gains under 3 meV, or for at most 16 steps (twice, if those still gain over 30), in PBEsol from the ground state's orbitals, and then in each other functional from the last one's. That aims at the state which grows out of the ground state, though where the hole pulls an empty level down, electrons can drift into it. Charges are Bader's, from critic2, and count the hole's own. They're only a rough guide to a shift, since a hole makes its atom's basin swell, and the border between two atoms of one element moves easily. So a species' gain of Bader electrons overstates what the hole draws from the slab, most of all where its atom is bonded to the surface. A bond here is a distance within about 0.4 Å of the sum of two covalent radii.", "scale": "The calculation gives only differences, so each functional is made to match one measured line of each element, which no shift depends on: Ga 2p3/2 at 1116.4 eV from the Fermi level in gallium (as given by the X-Ray Data Booklet), with HSE06 made to match r²SCAN on GaMe3 gas instead; O 1s at 539.9 eV in H2O gas (as given by Ozaki et al., 2016); Si 2p3/2 at 107.1 eV in SiH4 gas (our estimate from the 107.3 eV that Ozaki et al., 2016 give for Si 2p, which we take for the doublet's centre). ", "known_errors": "Our lab check was on OH, water and small molecules on oxides, half of them on TiO₂. r²SCAN missed 14 measured shifts between two lines of one element in one sample by 0.30 eV on average, or 11% of their mean size (HSE06 by 0.31 eV and PBEsol by 0.29 eV), and by 1.1 at most, and had the right sign in 14 of the 14 of 0.2 eV or more. It missed 4 distances between lines of unlike elements by 0.34 eV on average, or 0.16% (HSE06 by 0.26 eV and PBEsol by 0.53 eV), and by 0.5 at most. That met our own marks. It had no case like this one, with such a species on this sort of substrate, so these values' errors may be larger. The scale of Ga is set in a metallic crystal, and carries over to other materials less well. On such scales r²SCAN's binding energies of gases were off from measurements by -0.1 to +0.1 eV for Sn, -1.2 to -0.3 eV for Ti, -1.1 to -0.3 eV for Cr, +0.3 to +0.4 eV for Fe and +0.2 to +0.9 eV for Co (at most 0.3%), and no other element was tested. A distance between such a line and another element's has that error too, and shifts between like compounds should be surer. On the molecules by which we chose the PAW files, r²SCAN's shifts differed on average from those of all-electron PySCF, whose whole core relaxes, by 0.04 eV for Ga (2%; 4 molecules; 0.29 eV in the final-state part alone), 0.03 eV for O (2%; 8 molecules; 0.05 eV in the final-state part alone) and 0.18 eV for Si (7%; 6 molecules; 0.11 eV in the final-state part alone). In tests on a few insulators and semiconductors, a line moved by 0.03 eV on average and 0.16 at most with the holes twice as far apart, at the same coverage (21 holes, in PBEsol); by 0.03 eV on average and 0.10 at most with a thicker slab (9 holes, in PBEsol); by 0.01 eV on average and 0.08 at most with a finer k-mesh (15 holes, in PBEsol); by 0.03 eV on average and 0.13 at most with a cutoff of 600 eV and exact projectors (9 holes, in r²SCAN). Between our thin slabs of one compound, the distance of the substrate's own lines from each other varies by up to about 0.4 eV (0.7 in SrTiO₃). No shift of a surface species from a free molecule was checked against measurements, and such a one also has the error of the face's vacuum level. The lines are for this coverage, and include the field of the species in the other cells. In three PBEsol tests outside metals, a quarter of the coverage moved a line by 0.14 to 0.37 eV, or 14 to 27% of the species' change to the vacuum level. A line also depends on its structure: bonds 0.02 Å shorter moved one molecule's Hf 4f by 0.22 eV.", "substrate": {"about": "Its own lines are of a hole on one atom near the clean slab's middle, which is only 5 Å under its outermost atoms, moved by their initial-state shifts to the mean of that element's atoms there.", "binding_energy_eV": {"Si 2p3/2": {"r²SCAN": 108.86, "HSE06": 108.91, "PBEsol": 108.59}, "O 1s": {"r²SCAN": 538.2, "HSE06": 538.17, "PBEsol": 538.16}}, "standard_deviation_of_those_atoms'_levels_in_r²SCAN_eV": {"Si": 0.18, "O": 0.16}, "electronic_permittivity_in_the_slab's_middle_in_r²SCAN": 2.3, "change_of_the_vacuum_level_from_the_clean_face's_in_r²SCAN_eV": -0.2}, "lines": [{"line": "Ga 2p3/2", "atom": "Ga1", "which_is": "Ga, bonded to 3 O of the surface", "atoms_like_it_with_itself": 1, "bond_lengths_ang": {"surface O": [1.76, 1.77, 1.79]}, "height_over_the_clean_face's_outermost_heavy_atom_ang": -0.5, "binding_energy_eV": {"r²SCAN": 1125.26, "HSE06": 1125.42, "PBEsol": 1125.02}, "shifts": [{"from": "free GaEt3's Ga bonded to 3 C", "eV": {"r²SCAN": 2.5, "HSE06": 2.65, "PBEsol": 2.36}, "initial-state_part_in_r²SCAN_eV": 2.22, "final-state_part_in_r²SCAN_eV": 0.28}], "in_r²SCAN": {"bader_charge_without_and_with_the_hole_e": [1.9, 2.29], "species'_gain_of_bader_electrons_with_the_hole": 0.61, "correction_for_the_hole's_images_already_included_eV": 2.26}}, {"line": "O 1s", "atom": "O2", "which_is": "surface O bonded to Si, and to Ga of the species", "atoms_like_it_with_itself": 1, "bond_lengths_ang": {"Si": [1.61], "species Ga": [1.76]}, "height_over_the_clean_face's_outermost_heavy_atom_ang": -0.4, "binding_energy_eV": {"r²SCAN": 537.26, "HSE06": 537.26, "PBEsol": 537.33}, "shifts": [{"from": "the substrate's own line", "eV": {"r²SCAN": -0.95, "HSE06": -0.91, "PBEsol": -0.84}, "initial-state_part_in_r²SCAN_eV": -0.76, "final-state_part_in_r²SCAN_eV": -0.19}], "in_r²SCAN": {"bader_charge_without_and_with_the_hole_e": [-1.42, -0.8], "correction_for_the_hole's_images_already_included_eV": 2.26}}, {"line": "O 1s", "atom": "O3", "which_is": "surface O bonded to Si, and to Ga of the species", "atoms_like_it_with_itself": 2, "bond_lengths_ang": {"Si": [1.65], "species Ga": [1.79]}, "height_over_the_clean_face's_outermost_heavy_atom_ang": -0.6, "binding_energy_eV": {"r²SCAN": 537.91, "HSE06": 537.92, "PBEsol": 537.94}, "shifts": [{"from": "the substrate's own line", "eV": {"r²SCAN": -0.3, "HSE06": -0.25, "PBEsol": -0.22}, "initial-state_part_in_r²SCAN_eV": 0.06, "final-state_part_in_r²SCAN_eV": -0.36}], "in_r²SCAN": {"bader_charge_without_and_with_the_hole_e": [-1.42, -0.8], "range_of_the_like_atoms'_initial-state_shifts_from_this_one_eV": [0.0, 0.06], "correction_for_the_hole's_images_already_included_eV": 2.25}}], "agreement_of_the_functionals": {"shifts_whose_sign_they_agree_on": 3, "shifts_whose_sign_they_disagree_on": 0, "their_mean_span": "0.16 eV, or 13% of the shifts' mean size"}, "clean_face's_top_atoms'_binding_energies_in_r²SCAN_eV": ["O bonded to H and Si, 0.0 Å deep: 537.80", "O bonded to H and Si, 0.4 Å deep: 538.92", "O bonded to 2 Si, 2.8 Å deep: 538.15"], "structure": {"about": "In Å, with z along the outward normal. The atoms with lines are numbered, and the rest of the species and the slab's nearest atoms follow.", "cell_ang": [[12.048, 0.0, 0.0], [-0.184, 12.041, 0.0], [0.0, 0.0, 21.0]], "atoms": ["Ga1 0.00 0.00 0.00", "O2 -1.28 1.21 0.04", "O3 1.61 0.77 -0.18", "Si -1.13 2.44 -0.99", "Si 1.85 2.20 -0.96", "O -0.80 -1.57 0.18", "O -2.17 3.53 -0.50", "O -1.35 1.83 -2.51", "O 2.45 1.83 -2.45", "O 0.43 2.98 -1.03", "O 2.93 3.28 -0.33", "Si -1.54 -2.48 -0.92", "O -1.96 -1.56 -2.21", "H -2.16 4.49 -0.70"]}, "run_times": ["the ground state of a slab in VASP, in PBEsol and then r²SCAN and then HSE06, with its answer to a field (99 atoms): 807 s on 16 vCPUs (AMD EPYC).", "a core hole of a slab in VASP, in PBEsol and then r²SCAN and then HSE06, 3 runs (99 atoms): 517 to 548 s each on 16 vCPUs (AMD EPYC, Intel Xeon)."]}